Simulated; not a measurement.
{"formula": "LiLaAmSbO6", "space_group": "P-1", "property": "orbital make-up of the electronic states", "method": {"name": "r²SCAN, with Löwdin's projections of the states", "program": "our DFT code", "known_error": "In our tests on 61 crystals, our DFT code and VASP agreed within 0.05 eV on a centre and 1 point on a share nine times in ten, but another choice of orbitals often changes a share by 10 to 60% of itself, and typically moves a centre by 0.1 eV, or by 0.3 for an early metal's d and 0.7 for a metal's p."}, "notes": ["Our DFT code projects the states on free atoms' orbitals, made orthogonal by Löwdin's method, and our own script averages over energy, so counts and shares are approximate.", "A shell's centre is the mean energy of the middle 80% of its filled states, over all its element's atoms, and its marks are the means around their 10% and 90% points. Its count includes its share of the bonds, so a formally empty shell has one too.", "What a shell has below the lowest energy that is counted, as in the 2s bands of N, O and F, is left out, so its count can be short.", "Energies are from the valence-band top, and states are counted down to −12 eV, or −17 for Sb 5s. A shell may have gaps between its marks, so its centre is a mean and needn't be a level. Weight in a distant band can pull a mark far out, and the centre too.", "In reality the 5f states of Am are much changed by spin–orbit coupling and by correlation, which are left out, so their figures are only a rough guide.", "The shares of the highest filled and the lowest empty state are means over any states that are degenerate with them. Those within 0.3 eV can differ, since a flatter band nearby can outweigh that state.", "The rest of the states lies in shells that aren't named, such as most elements' outer s, or in no orbital, as between the atoms. Most metals' empty p shells aren't projected on, so their neighbours' counts and shares take in part of that weight.", "The d shells of La and Am are wide enough to take in part of the neighbours' states, so their weight in the filled states can be too high.", "The f shell of La is empty in the free atom, so its count is mixed in from other states, and its weight in the filled states depends much on the projection.", "These states are calculated without spin–orbit coupling, which would split Sb 5p.", "The remaining notes are on the crystal's structure and ground state.", "Nearly all the compounds of Am from which the hull is built are copies of like elements' compounds, so a missing competing phase is likelier than usual.", "A partly filled 5f shell has several states in r²SCAN, and a calculation can end in one that is up to 0.1 eV per atom above the lowest, with another gap and another ranking of the magnetic orders. In our tests against measurement, r²SCAN bound trivalent americium too weakly, by about 0.8 eV for each Am atom, and tetravalent by 0.4. So it can make americium divalent where it really isn't.", "The ground state's moments on americium are the spins alone, without the orbital moments that spin–orbit coupling brings. In trivalent americium, the usual kind, the orbital moment cancels the spin, so americium may really have no moment.", "r²SCAN puts the filled 5f levels of americium too high and the empty ones too low, so the real gap may be much wider than r²SCAN's, as it was by 1.5 to 2 eV in our tests of three dioxides.", "The ground state's two gaps alone don't show whether spin–orbit coupling has inverted the bands.", "With spin–orbit coupling a gap in r²SCAN is usually too narrow, unless the bands are inverted, so it needn't be nearer the real one than the gap without.", "r²SCAN can choose the wrong magnetic order, or give one to a crystal that really has none."], "caution": "The crystal's structure or ground state is in some doubt; see the notes after the results.", "structure": {"cell": {"a": 5.58, "b": 5.739, "c": 7.898, "alpha": 89.88, "beta": 89.64, "gamma": 89.15}, "sites": [["Li", "1a", 0, 0, 0], ["Li", "1h", 0.5, 0.5, 0.5], ["La", "2i", 0.0098, 0.4504, 0.7512], ["Am", "2i", 0.4933, 0.9494, 0.7498], ["Sb", "1b", 0, 0, 0.5], ["Sb", "1e", 0.5, 0.5, 0], ["O", "2i", 0.0962, 0.9738, 0.2583], ["O", "2i", 0.1855, 0.7104, 0.5478], ["O", "2i", 0.2068, 0.6878, 0.9579], ["O", "2i", 0.2932, 0.1816, 0.5462], ["O", "2i", 0.3206, 0.2071, 0.9542], ["O", "2i", 0.4164, 0.4681, 0.2429]], "relaxed_in": "r²SCAN", "starting_structure": "a guess, made by putting other elements into another crystal's structure, with its cell estimated from like compounds, by learned potentials and a fit to DFT's volumes"}, "values": {"filled_shells": {"La 5d": {"electrons_per_atom": 1.1, "centre_eV": -3.99, "lower_mark_eV": -6.0, "upper_mark_eV": -2.6}, "La 4f": {"electrons_per_atom": 0.2, "centre_eV": -3.11, "lower_mark_eV": -5.4, "upper_mark_eV": -2.1}, "Am 6d": {"electrons_per_atom": 1.1, "centre_eV": -4.09, "lower_mark_eV": -6.1, "upper_mark_eV": -2.5}, "Am 5f": {"electrons_per_atom": 6.2, "centre_eV": -0.63, "lower_mark_eV": -2.2, "upper_mark_eV": -0.1}, "Sb 5s": {"electrons_per_atom": 0.7, "centre_eV": -8.93, "lower_mark_eV": -9.6, "upper_mark_eV": -8.2}, "Sb 5p": {"electrons_per_atom": 1.0, "centre_eV": -5.8, "lower_mark_eV": -6.2, "upper_mark_eV": -4.9}, "O 2p": {"electrons_per_atom": 4.9, "centre_eV": -3.49, "lower_mark_eV": -6.0, "upper_mark_eV": -2.2}}, "shares_within_0.3_eV_of_the_valence_band_top_percent": {"Am 5f": 90, "O 2p": 8, "Am 6d": 1, "the rest": 1}, "shares_within_0.3_eV_of_the_conduction_band_bottom_percent": {"Am 5f": 88, "O 2p": 8, "Am 6d": 1, "the rest": 2}, "shares_of_the_highest_filled_state_percent": {"Am 5f": 83, "O 2p": 14, "Am 6d": 1, "the rest": 1}, "shares_of_the_lowest_empty_state_percent": {"Am 5f": 92, "O 2p": 4, "La 5d": 1, "the rest": 2}, "other_spins_edge_below_the_valence_band_top_eV": 1.86, "other_spins_edge_above_the_conduction_band_bottom_eV": 2.41, "top_and_bottom_have_opposite_spins": false}, "ground_state": {"method": "r²SCAN", "program": "our DFT code", "energy_above_hull_meV_per_atom": 27, "magnetic_order": "ferromagnetic", "kind_of_order_is_decided_in_this_method": false}, "notes_on_the_results": {"notes": ["The remaining notes are on the crystal's structure and ground state.", "The magnetic order is undecided, since the lowest states are too close to rank with confidence.", "The gap depends on the order: in r²SCAN and on the same k-points, another state, with opposed spins and no net moment, has a gap that is 0.08 eV wider."]}, "run_times": {"this_property": ["Our DFT code, r²SCAN single point with density of states (20 atoms, 120 k-points, 700-point k-mesh for the density of states, spin-polarised): 3.8 min on 16 vCPUs (Intel Xeon)."]}}